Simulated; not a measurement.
{"formula": "Ti3Zn2Ga4", "space_group": "C2/m", "property": "relaxed structure and formation energy", "method": {"name": "r²SCAN", "program": "dft", "known_error": "On alloys and other crystals with few anions or none in our tests, it missed measured formation enthalpies by 0.05 eV per atom and volumes by 1.5% on average. Its competing phases and elements may have used any of our builds. Put on one zero, their energies agreed within 0.13 meV per atom in nine of ten, but about one magnetic run in fifty ended in another state."}, "notes": ["A learned potential took the relaxation's first steps, and DFT finished it. No distortion of lower symmetry was looked for, except any that an order of spins or orbitals brings, so the crystal may be unstable against one.", "The hull is built from a list of measured and predicted phases of these elements, in the same method. Most of those were relaxed by a learned potential and then loosely by DFT, which in a few left the potential's cell as it was.", "In our tests the cohesive energies of 22 transition metals missed by 0.4 eV per atom on average, and a compound carries its elements' errors in proportion.", "The states at the Fermi level are averaged over about 0.1 eV.", "A label such as Ti1 counts that element's sites, in the structure's order.", "The formation energy is relative to ω-Ti (lower in r²SCAN than its usual form), hcp Zn and α-Ga.", "Our list of phases has no other structure of this formula, so none was compared."], "values": {"formation_energy_eV_per_atom": -0.387, "energy_above_hull_meV_per_atom": 66, "cohesive_energy_eV_per_atom": 3.54, "band_gap_eV": 0.0, "states_at_fermi_level_per_eV_per_atom": 0.33, "unenhanced_sommerfeld_coefficient_mJ_per_K2_per_mol_of_atoms": 0.77, "density_g_per_cm3": 6.72, "volume_Å3_per_atom": 15.18, "magnetic_order": "none", "dimensions_of_bonding": 3, "is_polar": false, "nearest_neighbours_Å": {"Zn–Ga": 2.4, "Ti–Ga": 2.81}, "neighbours": {"Ti1": "8 Ga (4 at 2.81, 2 at 2.85 and 2 at 2.90 Å), 4 Zn at 2.86 Å and 2 Ti at 2.99 Å", "Ti2": "8 Ga at 2.83 to 2.87 Å, 4 Zn (1 at 2.83, 1 at 2.84 and 2 at 2.86 Å) and 2 Ti at 2.98 and 2.99 Å", "Zn": "5 Ga (3 at 2.40 to 2.41 and 2 at 2.92 to 2.95 Å) and 6 Ti (1 at 2.83, 1 at 2.84 and 4 at 2.86 Å)", "Ga1": "3 Zn (2 at 2.41 and 1 at 2.92 Å), 2 Ga at 2.46 and 3.08 Å and 6 Ti at 2.83 to 2.87 Å", "Ga2": "2 Zn at 2.40 and 2.95 Å, 3 Ga (2 at 2.46 and 1 at 3.08 Å) and 6 Ti at 2.81 to 2.90 Å"}, "shortest_distances_of_other_pairs_Å": {"Zn–Zn": 3.81}, "lowest_mixture_of_other_formulas": [{"formula": "Ti2Zn3Ga3", "space_group": "Pmmm", "share_of_atoms": 0.444, "formation_energy_eV_per_atom": -0.407, "structure_is_by_analogy": true}, {"formula": "Ti2ZnGa3", "space_group": "Cmmm", "share_of_atoms": 0.333, "formation_energy_eV_per_atom": -0.466, "structure_is_from": "Alexandria"}, {"formula": "TiGa", "space_group": "P4/mmm", "share_of_atoms": 0.222, "formation_energy_eV_per_atom": -0.527, "structure_is_from": "the Materials Project"}], "energy_above_that_mixture_meV_per_atom": 66}, "structure": {"cell": {"a": 9.419, "b": 4.196, "c": 7.855, "beta": 118.34}, "sites": [["Ti", "2a", 0, 0, 0], ["Ti", "4i", 0.3349, 0, 0.3316], ["Zn", "4i", 0.3875, 0, 0.7194], ["Ga", "4i", 0.0615, 0, 0.3924], ["Ga", "4i", 0.285, 0, 0.9473]], "relaxed_in": "r²SCAN", "before_relaxation": {"source": "a calculated one from the Alexandria database", "space_group": "C2/m", "cell": {"a": 9.502, "b": 4.239, "c": 7.936, "beta": 118.69}, "sites": [["Ti", "2a", 0, 0, 0], ["Ti", "4i", 0.3348, 0, 0.3314], ["Zn", "4i", 0.3885, 0, 0.72], ["Ga", "4i", 0.0618, 0, 0.3927], ["Ga", "4i", 0.2847, 0, 0.9469]]}}, "notes_on_the_results": {"notes": ["No lower state came from starting with parallel or opposed spins."]}, "run_times": {"relaxation_and_ground_state": ["The learned potential PET-MAD, first guess at the structure, which DFT may not use (9 atoms): 11 s on 4 vCPUs (AMD EPYC).", "r²SCAN single point, 9 runs (9 atoms): from 12 s (240 k-points, light settings) to 36 s (240 k-points, spin-polarised, light settings) on 4 vCPUs (Intel Xeon), summing to 3.5 min.", "r²SCAN single point, 4 runs: from 9 s (9 atoms, 720 k-points) to 16 s (18 atoms, 120 k-points, spin-polarised, light settings) on 16 vCPUs (AMD EPYC), summing to 44 s.", "r²SCAN relaxation (9 atoms, 288 k-points, 4 steps): 12 s on 16 vCPUs (AMD EPYC).", "r²SCAN single point with band energies (9 atoms, 375 k-points, bands at 477 k-points): 11 s on 16 vCPUs (AMD EPYC).", "Together these used 33 vCPU-minutes."]}}